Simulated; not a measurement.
{"formula": "AuRhS2", "space_group": "R-3m", "property": "refractive index and optical absorption", "method": {"name": "r²SCAN by independent particles, moved to HSE06's gap, without excitons, local fields, phonons or spin–orbit coupling", "program": "dft", "known_error": "In our tests on 54 crystals with direct gaps over 1.2 eV, it missed the refractive index measured below the gap by 3% on average, while Abbe numbers were about a quarter too high, and absorption near the edge was often only half the measured."}, "notes": ["The onsets share the error of HSE06's gap. In our tests on 13 compounds of Ru, Rh or Os without moments, to which it gave under 2.3 eV, HSE06's gap was always wider than the measured one, by 0.35 eV on average.", "Coordinates of k are in the reciprocal axes of the conventional cell."], "values": {"refractive_index_at_long_wavelengths": 3.24, "electronic_permittivity": 10.5, "refractive_index_at_589_nm": 3.81, "refractive_index_at_589_nm_by_polarisation": {"across c": 3.64, "along c": 4.12}, "birefringence_at_long_wavelengths": 0.228, "birefringence_at_589_nm": 0.476, "abbe_number": null, "onset_of_direct_absorption_at_1_per_μm_eV": 2.34, "onset_above_band_gap_eV": 0.73, "onset_of_direct_absorption_at_10_per_μm_eV": 2.42, "direct_absorption_at_589_nm_per_μm": 0, "efficiency_of_an_ideal_solar_cell_0.5_μm_thick_by_direct_absorption_percent": 9.8}, "structure": {"cell": {"a": 3.548, "c": 20.897}, "sites": [["Au", "3a", 0, 0, 0], ["Rh", "3b", 0, 0, 0.5], ["S", "6c", 0, 0, 0.1099]], "relaxed_in": "r²SCAN", "starting_structure": "a calculated one from the Open Quantum Materials Database"}, "ground_state": {"method": "r²SCAN", "program": "dft", "energy_above_hull_meV_per_atom": 0, "magnetic_order": "none"}, "notes_on_the_results": {"notes": ["Every transition is moved up by 0.97 eV, which makes the least direct gap 2.34 eV, as in HSE06. The band gap in HSE06 is 1.61 eV, and without phonons nothing is absorbed between the two.", "The transition across r²SCAN's least direct gap, at a point near k = (0, 0.28, 0.93), is allowed: its Kane energy 2|p|²/m is 1.39 eV, as a mean over polarisations (0.44 across c and 3.3 along c).", "Up to 9 eV, the mean ε₂, smoothed, has peaks of 15 at 3.8 eV, 13 at 5.2 eV and 8.8 at 6.5 eV.", "The mean index rises by 0.6488 from 656 to 486 nm, for an Abbe number of 4.3, which doesn't count, since the crystal absorbs at or near those wavelengths.", "Sunlight (AM1.5G) offers 25.2 mA/cm² above the band gap of 1.61 eV, of which a film 500 nm thick on a mirror, with no reflection at its front, absorbs 8.3 by direct transitions. With only the radiative loss of a perfect absorber with that gap, a film's efficiency would be 9.8%. With so indirect a gap a real film also absorbs with a phonon's help, as silicon does, and could be far more efficient.", "Spin–orbit coupling, which is left out, narrows the band gap by 0.08 eV, but hardly changes the least direct one.", "The remaining notes are on the crystal's structure and ground state.", "The crystal's relaxation began in space group P2_1/m with 8 atoms in the primitive cell, and ended within 0.03 Å of the higher symmetry of space group R-3m.", "At its size, the gap in r²SCAN is typically 20 to 40% too narrow, by our tests, and can be under half the real one."]}, "run_times": {"this_property": ["HSE06 single point with band energies (4 atoms, 256 k-points, bands at 4 k-points): 17 s on 16 vCPUs (AMD EPYC).", "r²SCAN single point with independent-particle optics, 2 runs (4 atoms, 256 k-points): 5 s (1 k-point for the optics, 12 empty bands) and 86 s (21 empty bands) on 4 vCPUs (AMD EPYC).", "Together these used 11 vCPU-minutes."]}}